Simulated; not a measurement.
{"formula": "Ba3ZnIrO6", "space_group": "C2/c", "property": "Raman spectrum", "method": {"name": "harmonic modes at Γ, from force constants by displacements in r²SCAN", "program": "The DFT code, with our own scripts for the modes and their symmetries", "known_error": "In our tests on 11 magnets with a gap, ten of them with a U, half of 62 measured Raman lines were met within 1.2%, and nine in ten within 3.8%."}, "notes": ["Only a few kinds of bond are examined in naming a mode's motion, so it may also stretch others.", "Scattering by magnons is left out.", "The values leave out spin–orbit coupling.", "The remaining notes are on the crystal's structure and ground state.", "The magnetic orders were compared without spin–orbit coupling, which is strong on Ir, and can change which is lowest.", "r²SCAN can choose the wrong magnetic order, or give one to a crystal that really has none."], "caution": "Some of these results are doubtful; see the notes after them.", "values": {"lines_allowed_by_symmetry": 30, "strongest_line_cm-1": null, "strongest_line_percent_of_area": null, "strongest_line_efficiency_1e-9_per_cm_per_sr": null, "total_efficiency_1e-9_per_cm_per_sr": null, "lines": [{"frequency_cm-1": 59, "symmetry": "Ag", "kinetic_energy_and_motion": "Zn 48%, Ba 43%"}, {"frequency_cm-1": 72, "symmetry": "Bg", "kinetic_energy_and_motion": "Zn 45%, Ba 44%"}, {"frequency_cm-1": 81, "symmetry": "Bg", "kinetic_energy_and_motion": "Ba 97%"}, {"frequency_cm-1": 88, "symmetry": "Ag", "kinetic_energy_and_motion": "Ba 97%"}, {"frequency_cm-1": 102, "symmetry": "Bg", "kinetic_energy_and_motion": "Ba 69%, Zn 29%"}, {"frequency_cm-1": 102, "symmetry": "Ag", "kinetic_energy_and_motion": "Ba 79%, Zn 17%"}, {"frequency_cm-1": 116, "symmetry": "Bg", "kinetic_energy_and_motion": "Ba 83%"}, {"frequency_cm-1": 125, "symmetry": "Ag", "kinetic_energy_and_motion": "Ba 80%, Zn 18%"}, {"frequency_cm-1": 127, "symmetry": "Bg", "kinetic_energy_and_motion": "Ba 84%"}, {"frequency_cm-1": 133, "symmetry": "Bg", "kinetic_energy_and_motion": "Ba 73%, O 24%"}, {"frequency_cm-1": 145, "symmetry": "Ag", "kinetic_energy_and_motion": "Ba 92%"}, {"frequency_cm-1": 161, "symmetry": "Bg", "kinetic_energy_and_motion": "Ba 39%, O 36%, Zn 26%"}, {"frequency_cm-1": 176, "symmetry": "Ag", "kinetic_energy_and_motion": "O 94%"}, {"frequency_cm-1": 181, "symmetry": "Bg", "kinetic_energy_and_motion": "O 74%, Zn 22%; stretches Zn–O"}, {"frequency_cm-1": 199, "symmetry": "Bg", "kinetic_energy_and_motion": "O 99%"}, {"frequency_cm-1": 214, "symmetry": "Ag", "kinetic_energy_and_motion": "O 98%"}, {"frequency_cm-1": 243, "symmetry": "Bg", "kinetic_energy_and_motion": "O 64%, Zn 32%"}, {"frequency_cm-1": 255, "symmetry": "Ag", "kinetic_energy_and_motion": "O 93%; stretches Zn–O"}, {"frequency_cm-1": 281, "symmetry": "Bg", "kinetic_energy_and_motion": "O 94%"}, {"frequency_cm-1": 327, "symmetry": "Ag", "kinetic_energy_and_motion": "O 98%"}, {"frequency_cm-1": 336, "symmetry": "Bg", "kinetic_energy_and_motion": "O 96%"}, {"frequency_cm-1": 352, "symmetry": "Ag", "kinetic_energy_and_motion": "O 99%"}, {"frequency_cm-1": 392, "symmetry": "Bg", "kinetic_energy_and_motion": "O 90%; stretches Zn–O"}, {"frequency_cm-1": 434, "symmetry": "Ag", "kinetic_energy_and_motion": "O 100%; stretches Zn–O"}, {"frequency_cm-1": 455, "symmetry": "Ag", "kinetic_energy_and_motion": "O 99%; stretches Ir–O"}, {"frequency_cm-1": 461, "symmetry": "Bg", "kinetic_energy_and_motion": "O 99%; stretches Ir–O"}, {"frequency_cm-1": 523, "symmetry": "Bg", "kinetic_energy_and_motion": "O 100%; stretches Ir–O"}, {"frequency_cm-1": 535, "symmetry": "Ag", "kinetic_energy_and_motion": "O 100%; stretches Ir–O"}, {"frequency_cm-1": 584, "symmetry": "Bg", "kinetic_energy_and_motion": "O 100%; stretches Ir–O"}, {"frequency_cm-1": 623, "symmetry": "Ag", "kinetic_energy_and_motion": "O 100%; stretches Ir–O"}], "optical_modes_by_where_symmetry_allows_them": {"Raman": "14Ag + 16Bg", "infrared": "16Au + 17Bu"}}, "structure": {"cell": {"a": 9.39, "b": 10.051, "c": 7.258, "beta": 93.29}, "sites": [["Ba", "4e", 0, 0.1159, 0.25], ["Ba", "8f", 0.1812, 0.4338, 0.3951], ["Zn", "4e", 0, 0.7593, 0.25], ["Ir", "4c", 0.25, 0.25, 0], ["O", "8f", 0.0725, 0.3458, 0.0619], ["O", "8f", 0.1213, 0.0985, 0.9094], ["O", "8f", 0.2012, 0.3141, 0.7306]], "relaxed_in": "r²SCAN", "starting_structure": "a guess, made by putting other elements into another crystal's structure, and relaxing or resizing it with learned potentials"}, "ground_state": {"method": "r²SCAN", "program": "dft", "energy_above_hull_meV_per_atom": 0, "magnetic_order": "ferromagnetic", "kind_of_order_is_decided_in_this_method": false}, "notes_on_the_results": {"notes": ["Those differ slightly, which adds to the error of any difference between the runs, and can by itself fail a check.", "In frozen waves, with the same functional and other k-points, the mode nearest to the one at 584 cm⁻¹ lies at 546, so that frequency is doubtful.", "The lines' areas aren't calculated. The DFT code gives a magnet's only in a GGA, and in PBEsol without a U this one has no gap, or almost none.", "A separate calculation of its harmonic spectrum, by frozen waves, found no imaginary mode at its own wavevectors.", "The remaining notes are on the crystal's structure and ground state.", "The crystal's relaxation began in space group R-3c with 22 atoms in the primitive cell, and didn't keep that symmetry.", "The magnetic order is undecided, since the lowest states are too close to rank with confidence.", "Without a U, the gap in r²SCAN of a compound with moments on an open d shell can be several times too narrow."]}, "run_times": {"this_property": ["r²SCAN finite-difference Γ-point phonons with their ground state (22 atoms, 128 k-points, spin-polarised): 23 min on 16 vCPUs (Intel Xeon).", "r²SCAN finite-difference Γ-point phonons with their ground state (22 atoms, 500 k-points, spin-polarised): 3.6 h on 16 vCPUs (Intel Xeon).", "PBEsol single point (22 atoms, 32 k-points, spin-polarised): 29 s on 4 vCPUs (Intel Xeon).", "Together these used 64 vCPU-hours."]}}